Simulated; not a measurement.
{"formula": "LiTaO3", "space_group": "R3c", "property": "a dopant's or impurity's charge states, levels and formation energy", "of": {"defect": "Y on Li's site"}, "series": ["Guests on Li's site in LiTaO3 (R3c)", "Y on Li's site in different crystals"], "results": {"r²SCAN": {"method": {"name": "r²SCAN supercell at one k-point, searched from several starting structures in PBEsol, corrected for its size, and set against HSE06's band edges, with the energies of the states that are stable or nearly so from a larger supercell of 190 atoms", "program": "VASP 6.6.1 for the supercells and the alignment of the band edges, and our DFT code for the host's permittivities, gap in HSE06 and competing phases, with our own scripts for the search, the relaxations and the size correction", "known_error": "As it's run here, against 16 measured levels of s and p elements on a site (12 in Si or Ge), this method was 0.09 eV off on average, or 7% of the gap (34% at worst), where guessing mid-gap is 31% off. That passed our mark. It gave no value for 2 more. The tests of the method as it's run here weren't blind: the calculation, and our rules for which values count, were refined after results on those cases had been seen, though nothing was fitted to them. Formation energies were checked only for 8 interstitial 3d metals in Si, and were 0.43 eV (16%) from measured ones on average, and mostly too low.", "formation_energies": "They are VASP's, all lowered by 0.07 eV, which is our DFT code's difference from it on single points at a charge of +2, each with its own elements. That is because VASP's PAW files here are lighter."}, "values": {"host_band_gap_in_HSE06_eV": 5.44, "stable_charges": [2, 1], "further_charges_may_be_stable": true, "transition_levels": [{"charges": "+2/+1", "above_valence_band_eV": null, "below_conduction_band_eV": null}], "formation_energy_with_fermi_level_at_valence_band_top_eV": {"+2": -7.41, "+1": null}, "formation_energy_with_fermi_level_in_mid_gap_eV": -1.97, "growth_for_these_energies": {"favours_the_defect": "most", "chemical_potentials_from_elements_at_0_K_eV": {"Y": -3.74, "Li": -1.49}, "in_equilibrium_with": ["solid LiTaO₂ (structure by analogy)", "solid YTaO₄ from the Materials Project"]}, "unpaired_electrons": {"+2": 0, "+1": 1}}, "bader_charges": {"method": "Bader's partition of r²SCAN's density in our DFT code, on VASP's structures and spins, in units of e. They are usually much smaller than formal charges.", "by_the_cell's_charge": {"+2": {"guest": 2.23, "atom_that_it_replaces": 0.91, "nearest_neighbours": [{"element": "O", "count": 6, "mean_charge": -1.34, "in_the_perfect_crystal": -1.32}]}}}, "second_code": {"method": "Our DFT code repeated the stable states in r²SCAN as single points on VASP's structures and spins, with its own PAW files and its own energies of the elements. It then searched each for a lower electronic state, with the spin free and the atoms held. The structures, the band edges, any change in a larger supercell and any hydrogen-like estimate are taken from the first calculation, so those aren't checked. For a localised carrier only the closed shell at its structure was repeated, since its energy is taken from that.", "formation_energy_from_the_elements_in_mid_gap": {"VASP_eV": -4.15, "dft_eV": -4.22, "difference_as_percent": -1.8}, "search_by_charge": {"+2": "It found no state more than 0.05 eV lower."}}}, "HSE06": {"method": {"name": "HSE06 supercell at one k-point, with the atoms relaxed from where r²SCAN left them after a search in PBEsol, and corrected for its size, with r²SCAN's changes of energy in a larger supercell of 190 atoms", "program": "Our DFT code, after the semilocal runs in VASP 6.6.1, with our own scripts for the search, the relaxations and the size correction", "known_error": "As it's run here, against 18 measured levels of s and p elements on a site (13 in Si or Ge), this method was 0.08 eV off on average, or 9% of the gap (36% at worst), and mostly too high, where guessing mid-gap is 32% off. That passed our mark. The tests of the method as it's run here weren't blind: the calculation, and our rules for which values count, were refined after results on those cases had been seen, though nothing was fitted to them."}, "values": {"host_band_gap_eV": 5.43, "stable_charges": null, "transition_levels": [{"charges": "+2/+1", "above_valence_band_eV": null, "below_conduction_band_eV": null}, {"charges": "+1/0", "above_valence_band_eV": null, "below_conduction_band_eV": null}]}}, "DD-RSH-CAM": {"method": {"name": "DD-RSH-CAM supercell at one k-point, with the atoms relaxed from where r²SCAN left them after a search in PBEsol, and corrected for its size, with r²SCAN's changes of energy in a larger supercell of 190 atoms", "program": "Our DFT code, after the semilocal runs in VASP 6.6.1, with our own scripts for the search, the relaxations and the size correction", "known_error": "As it's run here, against 16 measured levels of s and p elements on a site (13 in Si or Ge), this method was 0.10 eV off on average, or 10% of the gap (42% at worst), and mostly too high, where guessing mid-gap is 31% off. That passed our mark. It gave no value for 2 more. The tests of the method as it's run here weren't blind: the calculation, and our rules for which values count, were refined after results on those cases had been seen, though nothing was fitted to them."}, "values": {"host_band_gap_eV": 6.54, "stable_charges": [2, 1, 0], "further_charges_may_be_stable": true, "transition_levels": [{"charges": "+2/+1", "above_valence_band_eV": 5.95, "below_conduction_band_eV": 0.6}, {"charges": "+1/0", "above_valence_band_eV": null, "below_conduction_band_eV": null}], "capture_of_a_carrier": {"charge_before": 1, "captures": "hole", "zero_phonon_line_eV": 5.95, "relaxation_energy_eV": 0.82, "mean_phonon_energy_meV": 86, "huang_rhys_factor": 9.5, "classical_barrier_to_nonradiative_capture_eV": 8.05, "emission_peak_if_radiative_eV": 5.13, "emission_width_at_300_K_eV": 0.65}}}}, "agreement": "The functionals r²SCAN and DD-RSH-CAM agree that this defect can turn positive (a donor level), but not on its charges: in r²SCAN it is stable at a charge of +2 and +1; in DD-RSH-CAM at +2, +1 and 0. A level counts here however deep it is, and needn't dope the crystal. In r²SCAN a state at a disputed charge isn't counted, so that difference may not be real. Further charges may be stable in each. The defect has no settled list of charges in HSE06. No level has a value in two of them. Levels that aren't settled in r²SCAN, HSE06 and DD-RSH-CAM are left out of this comparison, and may differ more. These results aren't independent: the hybrids start from r²SCAN's structures and spins, or from each other's, and try no other charge, and r²SCAN takes HSE06's band edges.", "formation_energy_from_the_elements_in_mid_gap": {"about": "The guest comes from its element at 0 K, and any atom that it replaces returns to its own, so no compound limits their chemical potentials. The Fermi level is in the middle of HSE06's gap, and each method has its own lowest charge there. The elements have r²SCAN's structures and magnetic orders in each method, but for weak moments and moves worth under 0.05 eV, and any change that r²SCAN found in a larger supercell is added in each. Unless it's noted otherwise, the r²SCAN and rev-vdW-DF2 values are VASP's, shifted by our DFT code's difference from it on single points in r²SCAN. The HSE06 value comes from the same code and supercells as its levels, with no dispersion forces. The rev-vdW-DF2 value comes from single points in VASP on r²SCAN's structures and spins, at each charge within 0.5 eV of the lowest in r²SCAN. HSE06's and rev-vdW-DF2's formation energies haven't been checked against measurements. HSE06's value rests on elemental Y, and a hybrid is poorly suited to a metal with partly filled d bands.", "r²SCAN": {"program": "VASP, shifted towards our DFT code", "charge": 2, "energy_eV": -4.22}, "HSE06": {"program": "our DFT code", "charge": 2, "energy_eV": -4.31, "by_charge_with_fermi_level_at_valence_band_top_eV": {"+2": -9.74}}, "rev-vdW-DF2": {"program": "VASP, shifted towards our DFT code", "charge": 2, "energy_eV": -3.9}, "agreement": {"on_the_sign": "they agree", "spread_eV": 0.41, "spread_as_percent_of_the_mean_size": 10}}, "explaining_quantities": {"about": "These are for the first supercell, and the charges that came out stable, except those whose energy is only an estimate. Each functional relaxes from the last one's structure, and stops once it's predicted to gain under 8 meV more (16 in r²SCAN, after its first step), so distances may be a few hundredths of an Å off its own minimum, or still the last one's. One k-point can split bonds that should be equal, by as much as 6% for a soft centre in a narrow gap, and so a splitting of that size doesn't show a real distortion. A guest's move off its site may be false too. Orbitals are Kohn–Sham ones at the supercell's one k-point, which misses the band edges, and count from that functional's own valence-band top with no correction for the cell's charge, so they aren't transition levels. The nearest atoms needn't all be bonded.", "host_band_edges_on_r²SCAN's_structure_with_the_mean_potentials_aligned": {"r²SCAN": {"valence_band_top_eV": 0.0, "conduction_band_bottom_eV": 4.33}, "HSE06": {"valence_band_top_eV": -0.72, "conduction_band_bottom_eV": 4.71}}, "host_static_permittivity_in_r²SCAN_principal_values": [34.2, 39.5, 39.5], "r²SCAN": {"moments_and_shares": "within VASP's atomic spheres", "nearest_atoms_of_the_replaced_atom_Å": {"O": [2.03, 2.03, 2.03, 2.27, 2.28, 2.28]}, "by_charge": {"+2": {"nearest_atoms_Å": {"O": [2.16, 2.16, 2.17, 2.4, 2.41, 2.41]}, "guest_off_its_site_Å": 0.34, "largest_move_of_a_host_atom_Å": 0.22, "the_cell's_moment_μB": 0, "highest_filled_orbital": {"eV": -0.05, "percent_on_the_guest": 1}, "lowest_empty_orbital": {"eV": 4.46, "percent_on_the_guest": 0}}, "+1": {"is_settled": false, "nearest_atoms_Å": {"O": [2.15, 2.17, 2.18, 2.36, 2.36, 2.42]}, "guest_off_its_site_Å": 0.25, "largest_move_of_a_host_atom_Å": 0.24, "percent_of_the_trapped_carrier_on_the_guest": 3}}}, "HSE06": {"moments_and_shares": "Hirshfeld's and Voronoi's, in our DFT code", "nearest_atoms_of_the_replaced_atom_Å": {"O": [2.04, 2.04, 2.05, 2.28, 2.28, 2.29]}, "by_charge": {"+2": {"is_settled": false, "nearest_atoms_Å": {"O": [2.15, 2.15, 2.15, 2.39, 2.4, 2.41]}, "guest_off_its_site_Å": 0.32, "largest_move_of_a_host_atom_Å": 0.19, "the_cell's_moment_μB": 0, "highest_filled_orbital": {"eV": -0.08, "percent_on_the_guest": 0}, "lowest_empty_orbital": {"eV": 5.59, "percent_on_the_guest": 0}}}}, "DD-RSH-CAM": {"moments_and_shares": "Hirshfeld's and Voronoi's, in our DFT code", "nearest_atoms_of_the_replaced_atom_Å": {"O": [2.06, 2.06, 2.06, 2.28, 2.29, 2.3]}, "by_charge": {"+2": {"nearest_atoms_Å": {"O": [2.16, 2.16, 2.16, 2.38, 2.39, 2.4]}, "guest_off_its_site_Å": 0.3, "largest_move_of_a_host_atom_Å": 0.17, "the_cell's_moment_μB": 0, "highest_filled_orbital": {"eV": -0.07, "percent_on_the_guest": 0}, "lowest_empty_orbital": {"eV": 6.72, "percent_on_the_guest": 0}}, "+1": {"nearest_atoms_Å": {"O": [2.16, 2.17, 2.17, 2.34, 2.35, 2.39]}, "guest_off_its_site_Å": 0.22, "largest_move_of_a_host_atom_Å": 0.21, "the_cell's_moment_μB": 1, "moment_on_the_guest_μB": 0.03, "highest_filled_orbital": {"eV": 5.22, "percent_on_the_guest": 2}, "lowest_empty_orbital": {"eV": 6.67, "percent_on_the_guest": 0}}}}}, "structure": {"host": {"relaxed_in": "r²SCAN", "relaxed_by": "our DFT code", "cell": {"a": 5.137, "c": 13.801}, "sites": [["Li", "6a", 0, 0, 0], ["Ta", "6a", 0, 0, 0.2171], ["O", "18b", 0.0471, 0.3436, 0.286]], "starting_structure": "a measured one from the Crystallography Open Database"}, "defect_in_r²SCAN": {"supercell_vectors_Å": [[5.137, -8.898, 0.0], [-5.137, -8.898, 0.0], [-5.137, -2.966, -9.201]], "the_16_nearest_atoms_from_the_guest_by_charge_Å": {"+2": [["O", -1.02, -1.87, -0.36], ["O", 2.13, 0.06, -0.36], ["O", -1.11, 1.83, -0.36], ["O", 0.58, -1.42, 1.85], ["O", 0.95, 1.22, 1.85], ["O", -1.53, 0.22, 1.85], ["O", 0.96, -1.27, -2.47], ["O", -1.59, -0.19, -2.47], ["O", 0.63, 1.48, -2.48], ["O", -3.18, 0.03, -0.3], ["O", 1.57, -2.77, -0.29], ["O", 1.62, 2.76, -0.29], ["Ta", -0.03, -3.1, 1.02], ["Ta", 2.7, 1.53, 1.03], ["Ta", -2.68, 1.58, 1.03], ["Ta", 0.0, 0.0, 3.3]], "+1, not settled": [["O", 2.09, 0.02, -0.51], ["O", -1.16, 1.77, -0.44], ["O", -1.06, -1.85, -0.45], ["O", 0.52, -1.46, 1.78], ["O", 0.83, 1.23, 1.84], ["O", -1.62, 0.18, 1.78], ["O", 0.58, 1.44, -2.57], ["O", 0.91, -1.33, -2.62], ["O", -1.66, -0.21, -2.59], ["Ta", 2.64, 1.46, 0.89], ["O", 1.55, 2.72, -0.39], ["Ta", -0.04, 0.01, 3.2], ["O", 1.51, -2.81, -0.38], ["Ta", -0.08, -3.13, 0.91], ["O", -3.26, 0.01, -0.39], ["Ta", -2.74, 1.55, 0.93]]}}}, "notes": {"on all the methods": ["Charges from +2 to 0 were calculated, in a supercell of 80 atoms whose images lie 10.3 Å apart. There, at one mean-value k-point, away from Γ, VASP relaxed 16 defect structures with PBEsol, and then, with r²SCAN, the best at each charge that the defect held. A relaxation stops, often at its first step in the second functional, once it is predicted to gain under 4 meV more in the first or 8 meV in the second (16 after its first step), and that gain is counted. One that runs out of steps may have up to 50 meV left. The size correction (after Kumagai and Oba) uses a static permittivity of 34 to 39 by axis. Of the structures in PBEsol, 4 began from random distortions, at a charge of +2. Where PBEsol left other forms near the best there, the lowest few were relaxed in r²SCAN too. That stage found no clearly lower state that is counted.", "Only the nearest neighbours are listed, so longer bonds may be left out.", "Every value leaves out spin–orbit coupling, which in r²SCAN narrows the host's gap by 0.12 eV (3%).", "The host was relaxed with its symmetry kept. On a coarser k-mesh that both codes took, VASP's gap with the supercell's PAW files differs from our DFT code's in HSE06 by −0.098 eV (−1.8%), and in DD-RSH-CAM by −0.198 eV (−3.0%). The conduction-band bottom is set by our DFT code's gap, so depths below it from VASP's cells would change by as much against VASP's own.", "DD-RSH-CAM's share of exact exchange comes from the electronic permittivity in r²SCAN, and wasn't made self-consistent. Fitted to the screening in the random-phase approximation on r²SCAN's bands, its inverse range is 1.42 Å⁻¹.", "The search can still miss a lower structure. In 91 settled defects of a random sample, twelve further random starting structures at each charge that they held lowered the least energy at some Fermi level by over 0.1 eV in 11, in r²SCAN's first supercell. The median of those falls was 0.4 eV (17% of the gap), and the largest 1.9 eV. Counting unstable charges too, 27 of 424 states fell by over 0.1 eV. This record's values include no such further random structures.", "To scale any error here, 0.1 eV is 1.8% of this crystal's gap in HSE06. The tests and other runs of ours that the methods' notes cite mostly used earlier builds of the programs."], "on r²SCAN": ["Aligned by the mean electrostatic potential, HSE06's valence-band top lies 0.72 eV below r²SCAN's, and its conduction-band bottom 0.38 eV above r²SCAN's, whose gap is 4.33 eV with the supercell's settings. Unless it is said below, a deep level stays put while those edges move, so its depth changes by that edge's shift.", "With r²SCAN, VASP also relaxed the states that are stable or nearly so in a larger supercell, of 190 atoms whose images lie 13.7 Å apart, and corrected them likewise. That changed their energies by +0.12 eV at +2 and −0.02 eV at +1 with the electron trapped. The results include those changes, while the structures are the first cell's. Any other charge takes the change of the nearest one that was repeated without a trapped carrier. Counting from the valence-band top, the first cell alone gave (+2/+1) at 5.16 eV; (+1/0) not settled. Not all of that is settled. A still larger cell might move (+2/+1) and the formation energy by up to as much again, either way.", "It isn't known whether the defect can turn negative.", "At a charge of +2, it has 6 O at 2.16 to 2.41 Å, where Li had 6 O at 2.04 to 2.28 Å, and lies 0.3 Å off the site. At a charge of +1 the defect has the localised electron. 45% of its orbital is on one Ta, with 24% in all on three more Ta nearby. The first Ta's 6 bonds to O, of 1.89 to 2.10 Å, change by between −0.02 and +0.09 Å.", "The following capture's numbers are only for information, and aren't settled, since the energy of one of its two charges isn't. At a charge of +1 the defect can capture a hole from the valence-band top, which frees 5.02 eV. The atoms then move, by 2.0 amu^½ Å in mass-weighted distance, and give 0.65 eV to phonons, so the emission peaks at 4.37 eV. That relaxation includes its change of −0.24 eV from the first supercell to the larger one in r²SCAN. Of the first supercell's 0.89 eV, 0.38 eV is the correction for the cell's size, mostly for the ions' polarisation beyond it. The motion and its forces are only those within the cell. By the forces that set off that motion, the phonons' mean energy is 82 meV, and so the Huang–Rhys factor is 8.0. That makes the band 0.54 eV wide at half its height in the cold, and 0.57 eV at 300 K. The two states' parabolas cross 7.3 eV up, which is the classical barrier to capture without light. Any error in HSE06's gap passes into these energies.", "At a charge of +1 the electron is loosely trapped. In our tests such ones came out up to 1.1 eV deeper than in HSE06, so that charge's energy and levels aren't settled. Whether a charge more negative than +1 is stable isn't known, since that turns on an energy that this method can't give.", "These numbers aren't settled, and are only for information. With the Fermi level at the valence-band top, the formation energy came out at −2.39 eV at a charge of +1 and 3.03 eV or less at 0. A bound isn't a run's energy, but that of the next charge with a weakly bound carrier added. A localised carrier's energy is from an orbital of the distorted cell without it, and moves with its band edge from r²SCAN to HSE06. Counted from the valence-band top, the runs put the level (+2/+1) at 5.02 eV.", "O₂ is taken as no richer than at 1000 K and 1 bar, and all else is at 0 K. With the Fermi level less than 3.71 eV above the valence-band top its energy is below zero, so it would form until it had pushed the Fermi level back.", "Where Y has a partly filled d shell, its levels are less sure, since r²SCAN misplaces such a shell. In such a compound of Ta, HSE06's gap may be too wide as well as too narrow, and the levels' depths err with it. The edges' error also passes into the formation energies of charged states, and of those with a shallow or localised carrier.", "The chemical potentials rest on energies at 0 K in r²SCAN, by our DFT code, of the elements, the host and any competing phases, each relaxed within its symmetry and searched for lower magnetic states in small cells. Those phases were picked from lists of known and predicted crystals by earlier calculations and learned potentials' estimates, so one may have been missed. Unmeasured cells that seem to be only the host with a little of the guest weren't counted.", "The formation energy depends only on the difference between the two chemical potentials, and other pairs may give the same.", "The potentials depend on a compound of which our lists have no measured structure. If it isn't really so stable, the defect would usually cost less."], "on HSE06": ["Our DFT code then relaxed the perfect cell and two of the defect's structures in HSE06, on the same lattice. The perfect cell's atoms moved by up to 0.02 Å, which gained 0.08 eV, and the defect's structures were given the same moves beforehand. The valence-band top and the gap of 5.43 eV are HSE06's by our DFT code for the crystal's own cell, whose atoms were relaxed likewise, but on a k-mesh and with its symmetry kept. That narrowed the gap by 0.01 eV.", "At each structure's end our DFT code searched for a lower electronic state, with the net spin free. The atoms were held in that search, so it can miss a state that is lower only once they have moved. For the states that count it found none more than 0.03 eV lower.", "With r²SCAN, VASP also relaxed the states that are stable or nearly so in a larger supercell, of 190 atoms whose images lie 13.7 Å apart, and corrected them likewise. That changed their energies by +0.12 eV at +2 and −0.02 eV at +1. HSE06 wasn't run in that cell, and its energies at those charges are given the same changes. A still larger cell might move a level by up to as much again, either way. Any other charge takes the change of the nearest one that was repeated without a trapped carrier. Where its own electron is spread and not trapped, that state takes the change of the one without it.", "As the Fermi level rises through the gap, the defect's charge seems to go from +2 to +1, then 0. (+2/+1) isn't settled: at a charge of +1, the study in r²SCAN, with self-interaction taken out, traps its electron, and the hybrid binds it less than that study does, and by under 0.6 eV if at all, starting from a structure from that study. (+1/0) isn't settled: at a charge of +1, the study in r²SCAN, with self-interaction taken out, traps its electron, and the hybrid binds it less than that study does, and by under 0.6 eV if at all, starting from a structure from that study. It isn't known whether the defect can turn negative.", "Counting from the valence-band top, the study from r²SCAN's energies, in HSE06's gap of 5.44 eV on r²SCAN's structure, has (+2/+1) at 5.02 eV; (+1/0) not settled. That study's energy at a charge of +1 isn't plain r²SCAN's, whose self-interaction tends to spread a carrier. The trapped electron's energy is taken from its orbital, as calculated in the same structure without that carrier. Not all of that study's levels are settled.", "At a charge of +2, it has 6 O at 2.15 to 2.41 Å, where Li had 6 O at 2.05 to 2.29 Å, and lies 0.3 Å off the site.", "In HSE06 some of the charge is in a band at a charge of +1, so that state is left out.", "The defect's own relaxation in HSE06 gained 0.03 eV at +2. With self-interaction taken out, the study in r²SCAN traps an electron 0.42 eV from the conduction-band bottom, at a charge of +1. Methods can differ by half an eV or more on such a carrier, even on one structure.", "These further numbers aren't settled. A state at a charge of +1 isn't counted, since some of the charge is in a band. If it is counted, then by HSE06's own states, at +2 and +1, (+2/+1) lies 0.19 eV below the conduction-band bottom. The energy of so spread an electron depends on the cell. At its one k-point, the perfect crystal's lowest empty level lies 0.20 eV above the conduction-band bottom, and the electron gains up to 0.16 eV by exchange with itself.", "In such a compound of Ta, HSE06's gap may be too wide as well as too narrow, and the levels' depths err with it."], "on DD-RSH-CAM": ["Our DFT code then relaxed the perfect cell and two of the defect's structures in DD-RSH-CAM, on the same lattice. The perfect cell's atoms moved by up to 0.04 Å, which gained 0.30 eV, and the defect's structures were given the same moves beforehand. The valence-band top and the gap of 6.54 eV are DD-RSH-CAM's by our DFT code for the crystal's own cell, whose atoms were relaxed likewise, but on a k-mesh and with its symmetry kept. That narrowed the gap by 0.01 eV. DD-RSH-CAM's share of exact exchange falls from 100% at short range to 22% at long range, which is the inverse of the crystal's electronic permittivity, and is half way between at 0.3 Å. Where a band edge is made of d levels whose shell isn't full, DD-RSH-CAM's gap can be far too wide: by 1 to 3 eV in the monoxides from MnO to NiO (Liu et al., 2020, J. Phys.: Condens. Matter 32, 015502). In our tests it is 0.7 eV too wide in TiO₂, whose shell is empty, and in LiCoO₂, whose cobalt has no moment, it is 6.5 eV where HSE06 gives 4.2.", "At each structure's end our DFT code searched for a lower electronic state, with the net spin free. The atoms were held in that search, so it can miss a state that is lower only once they have moved. For the states that count it found none more than 0.03 eV lower.", "With r²SCAN, VASP also relaxed the states that are stable or nearly so in a larger supercell, of 190 atoms whose images lie 13.7 Å apart, and corrected them likewise. That changed their energies by +0.12 eV at +2 and −0.02 eV at +1. DD-RSH-CAM wasn't run in that cell, and its energies at those charges are given the same changes. A still larger cell might move a level by up to as much again, either way. Any other charge takes the change of the nearest one that was repeated without a trapped carrier. Where its own electron is spread and not trapped, that state takes the change of the one without it.", "As the Fermi level rises through the gap, the defect's charge goes from +2 to +1, then 0. (+2/+1) lies 5.95 eV above the valence-band top and 0.60 eV below the conduction-band bottom. (+1/0) isn't settled: at a charge of 0, a further electron may well be held like the one before it, but this method can't show by how much. It isn't known whether the defect can turn negative.", "Counting from the valence-band top, the study from r²SCAN's energies, in HSE06's gap of 5.4 eV, has (+2/+1) at 5.02 eV; (+1/0) not settled. That puts (+2/+1) 0.42 eV below HSE06's conduction-band bottom. That study's energy at a charge of +1 isn't plain r²SCAN's, whose self-interaction tends to spread a carrier. The trapped electron's energy is taken from its orbital, as calculated in the same structure without that carrier. Not all of that study's levels are settled.", "At a charge of +2, it has 6 O at 2.16 to 2.40 Å, where Li had 6 O at 2.06 to 2.29 Å, and lies 0.3 Å off the site. At a charge of +1, with one unpaired electron and 49% of the atoms' spin on one Ta, it has 6 O at 2.16 to 2.39 Å, where Li had 6 O at 2.06 to 2.29 Å.", "The defect's own relaxation in DD-RSH-CAM gained 0.07 eV at +2 and 0.08 eV at +1. With self-interaction taken out, the study in r²SCAN traps an electron 0.42 eV from the conduction-band bottom, at a charge of +1. Methods can differ by half an eV or more on such a carrier, even on one structure.", "At a charge of +1 the defect can capture a hole from the valence-band top, which frees 5.95 eV. The atoms then move, by 1.9 amu^½ Å in mass-weighted distance, and give 0.82 eV to phonons, so the emission peaks at 5.13 eV. Of that relaxation, 0.36 eV is the correction for the cell's size, mostly for the ions' polarisation beyond it. The motion and its forces are only those within the cell. By the forces that set off that motion, the phonons' mean energy is 86 meV, and so the Huang–Rhys factor is 9.5. That makes the band 0.63 eV wide at half its height in the cold, and 0.65 eV at 300 K. The two states' parabolas cross 8.1 eV up, which is the classical barrier to capture without light. Any error in DD-RSH-CAM's gap passes into these energies. Stiff modes rule the phonons' mean energy, so the Huang–Rhys factor is a lower bound. This hybrid's light, as it's calculated here, wasn't checked against measurement."]}, "run_times": ["HSE06 single point, with a search for lower states, in our DFT code (80 atoms): 482 s on 8 vCPUs (AMD EPYC).", "HSE06 relaxation, with a search for lower states, in our DFT code, 3 runs (80 atoms): 239 to 1,784 s each on 8 vCPUs (AMD EPYC).", "HSE06 band edges of the host in our DFT code (10 atoms): 16 s on 16 vCPUs (AMD EPYC).", "HSE06 relaxation of the host's own cell in our DFT code (10 atoms): 72 s on 8 vCPUs (Intel Xeon).", "HSE06 band edges of the host in our DFT code (10 atoms): 183 s on 8 vCPUs (Intel Xeon).", "DD-RSH-CAM single point, with a search for lower states, in our DFT code, 2 runs (80 atoms): 282 to 613 s each on 8 vCPUs (AMD EPYC).", "DD-RSH-CAM relaxation, with a search for lower states, in our DFT code, 3 runs (80 atoms): 610 to 2,089 s each on 8 vCPUs (AMD EPYC).", "DD-RSH-CAM band edges of the host in our DFT code (10 atoms): 32 s on 16 vCPUs (AMD EPYC).", "DD-RSH-CAM relaxation of the host's own cell in our DFT code (10 atoms): 115 s on 8 vCPUs (AMD EPYC).", "DD-RSH-CAM band edges of the host in our DFT code (10 atoms): 120 s on 8 vCPUs (AMD EPYC).", "HSE06 single point of a reference in our DFT code, 2 runs (1 to 2 atoms): 10 to 32 s each on 8 vCPUs (AMD EPYC).", "r²SCAN single point, with a search for lower states, in our DFT code, 3 runs (80 atoms): 45 to 76 s each on 8 vCPUs (AMD EPYC, Intel Xeon).", "r²SCAN single point of a reference in our DFT code, 2 runs (1 to 2 atoms): 3 to 11 s each on 8 vCPUs (AMD EPYC, Intel Xeon)."]}